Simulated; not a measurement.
{"formula": "Nb6BiSb", "space_group": "Pm-3", "property": "Mössbauer parameters", "of": {"nucleus": "121Sb"}, "method": {"name": "r²SCAN", "program": "dft", "known_error": "In our tests its isomer shifts missed 16 measured ones by 0.5 mm/s on average, and its quadrupole couplings missed 83 measured ones of various elements, three of them Sb's, by 10% in the median."}, "notes": ["The parameters are for atoms at rest. Velocities are for the γ ray of 37.13 keV.", "The isomer shift is against InSb, from the density at the nucleus by a straight line that is fitted to the measured shifts of 16 sites. In our tests that line put InSb itself at +0.47 mm/s, and not at zero. How well it ranks similar crystals hasn't been tested.", "The values leave out spin–orbit coupling."], "structure": {"cell": {"a": 5.317}, "sites": [["Nb", "6f", 0.2529, 0, 0.5], ["Bi", "1a", 0, 0, 0], ["Sb", "1b", 0.5, 0.5, 0.5]], "relaxed_in": "r²SCAN", "starting_structure": "a guess, made by putting other elements into another crystal's structure, and relaxing or resizing it with learned potentials"}, "values": {"sites": {"Sb": {"isomer_shift_mm_per_s": 3.27, "quadrupole_coupling_mm_per_s": 0}}}, "ground_state": {"method": "r²SCAN", "program": "dft", "energy_above_hull_meV_per_atom": 3, "magnetic_order": "none"}, "notes_on_the_results": {"notes": ["By Löwdin's projections, Sb's valence shell holds 1.35 s and 3.47 p electrons. These counts move charge from anions to cations, so they compare only between sites with like neighbours, and to about 0.03 electron. In a few test crystals an s electron was worth about −19 mm/s of shift, and a p electron +1."]}, "run_times": {"this_property": ["r²SCAN single point with electric field gradients (8 atoms, 2,662 k-points): 9 s on 16 vCPUs (AMD EPYC).", "r²SCAN single point with electric field gradients (8 atoms, 1,372 k-points): 17 s on 4 vCPUs (AMD EPYC).", "r²SCAN single point (8 atoms, 686 k-points): 12 s on 4 vCPUs (AMD EPYC).", "Together these used 4.3 vCPU-minutes."]}}